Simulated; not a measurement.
{"material": "amorphous Al₀.₈Y₀.₂O₁.₅ on GaN", "family": "amorphous insulators on GaN and silicon carbide", "design": {"channel": "GaN", "host": "Al", "guest": "Y", "share": 0.2, "nitrogen": 0}, "what": "one cell of amorphous Al₀.₈Y₀.₂O₁.₅", "formula": "Al37Y9O69", "method": "Quenched from the melt with the learned potential PET-MAD, which also gave the vibrations, and relaxed with its cell in r²SCAN (our DFT code). The gap with vibrations is from one snapshot, so its difference from the gap at rest is noisy. A gap is at Γ. It passes over one filled level for every 20 anions, and up to as many empty ones that are spread over fewer than ten atoms. Our DFT code is version 0.2.0, and VASP is version 6.6.1, in our patched build r10. PET-MAD gives forces in two ways, as the gradient of its energy and by a quicker direct prediction, which needn't agree with it. This cell was quenched with the gradient, and the glasses in the method's own check against measurements with the direct forces. The optical permittivity is from r²SCAN in VASP.", "check_against_measurements": {"summary": "Barriers for holes were compared with 18 photoemission values from three groups, mostly of simple oxides on GaN. A change of insulator within one group's values was 0.63 eV off, against 1.03 eV for predicting no change, but among the metal oxides alone it was hardly better than predicting no change. Barriers for electrons failed the same check (1.6 eV off, no better than no change), and oxynitrides, the interface's own dipole and the other properties are unchecked.", "properties": {"barrier for holes": {"bar": "missed, with an error in a change of 0.63 eV, where 0.5 was allowed and predicting no change gives 1.03", "least_change_taken_as_resolved": "0.65 eV"}}, "failed": {"barrier for electrons": "an error in a change of 1.63 eV, against a bar of 0.50 and 1.60 for predicting no change"}}, "known_limit": "Against 12 measured cases on GaN and SiC, ten of this method's conduction edges were within about 0.8 eV, as often high as low. MgO's was about 3 eV too low, and that of an oxide of Al and Ti 1.5 eV too high. So a change in the barrier for electrons between insulators was no better than predicting none.", "caveats": ["By our own rule, a cell is partly crystallised if its cations' strongest Bragg peak is over half a perfect crystal's. Glassy ones have 0.15 to 0.4 of it, and some lie between.", "The hybrid's gaps of these glasses can miss those of real films by about 2 eV either way. Silica's is 9.9 eV against a measured 8.9 (Afanas'ev and Stesmans, 2000), and MgO's barriers on GaN are 2.3 eV for holes and 0.1 for electrons, against a measured 1.2 and 2.8 (Supardan and colleagues, 2019)."], "quench_ps": 13.8, "partly_crystallised": false, "density_g_cm3": 3.577, "optical_permittivity_zz": 2.986, "gap_ev": {"r2scan": 4.575, "hse06": 5.622, "dielectric_dependent_pbe0": 7.194, "dielectric_dependent_pbe0_with_vibrations": 6.899}, "cations": {"Al": {"anions_around": 4.568, "median_bond_angstrom": 1.811}, "Y": {"anions_around": 6.778, "median_bond_angstrom": 2.297}}, "largest_force_left_ev_angstrom": 0.022, "structure_from_learned_potential": {"lattice_angstrom": [[11.089, 0.0, 0.0], [0.0, 11.089, 0.0], [0.0, 0.0, 11.089]], "sites_fractional": [["Y", 0.8645, 0.3656, 0.5115], ["Al", 0.6973, 0.0843, 0.0905], ["Al", 0.8998, 0.1949, 0.9846], ["Al", 0.7269, 0.1187, 0.3767], ["Al", 0.378, 0.2358, 0.616], ["O", 0.4571, 0.0884, 0.5906], ["O", 0.7457, 0.224, 0.0311], ["O", 0.6158, 0.0923, 0.7875], ["Al", 0.7089, 0.563, 0.6292], ["Y", 0.4229, 0.2243, 0.0944], ["O", 0.6307, 0.8671, 0.5462], ["O", 0.1059, 0.4078, 0.1526], ["Al", 0.4333, 0.4618, 0.9556], ["O", 0.9433, 0.878, 0.5041], ["O", 0.8047, 0.6507, 0.7168], ["O", 0.3314, 0.6074, 0.2355], ["O", 0.1634, 0.9596, 0.8532], ["O", 0.5159, 0.2785, 0.2604], ["O", 0.9567, 0.3949, 0.3407], ["Al", 0.0352, 0.948, 0.9537], ["O", 0.1567, 0.9969, 0.4422], ["Al", 0.6112, 0.7934, 0.6997], ["Al", 0.0827, 0.911, 0.7131], ["Al", 0.3845, 0.9023, 0.2737], ["O", 0.7168, 0.9709, 0.974], ["O", 0.9921, 0.1358, 0.3577], ["Y", 0.8189, 0.4052, 0.1142], ["O", 0.7268, 0.5231, 0.4741], ["O", 0.2035, 0.5614, 0.6549], ["Al", 0.1906, 0.094, 0.3188], ["O", 0.2423, 0.8408, 0.2681], ["Al", 0.2444, 0.1016, 0.869], ["Al", 0.949, 0.0687, 0.206], ["O", 0.3182, 0.4564, 0.8427], ["O", 0.8109, 0.0505, 0.4934], ["O", 0.0253, 0.0461, 0.642], ["O", 0.507, 0.5962, 0.0382], ["Al", 0.9912, 0.0326, 0.4831], ["O", 0.5749, 0.6467, 0.6351], ["Al", 0.2801, 0.603, 0.3881], ["O", 0.0012, 0.6603, 0.4163], ["Al", 0.008, 0.5456, 0.3034], ["O", 0.7791, 0.0719, 0.2302], ["Al", 0.3286, 0.8512, 0.7719], ["Al", 0.7836, 0.896, 0.5362], ["O", 0.473, 0.8827, 0.6975], ["O", 0.2336, 0.8943, 0.6481], ["O", 0.1925, 0.2547, 0.3286], ["O", 0.2615, 0.1751, 0.006], ["Al", 0.0506, 0.2965, 0.2593], ["Al", 0.211, 0.5765, 0.8257], ["O", 0.5879, 0.5832, 0.2861], ["O", 0.5129, 0.3214, 0.9601], ["O", 0.5411, 0.0617, 0.1019], ["O", 0.7484, 0.5169, 0.9659], ["O", 0.3136, 0.7021, 0.8092], ["Al", 0.7334, 0.6226, 0.3434], ["Y", 0.6198, 0.3069, 0.8015], ["O", 0.7649, 0.8825, 0.7149], ["O", 0.3808, 0.4985, 0.4601], ["O", 0.3482, 0.1626, 0.7616], ["O", 0.9518, 0.2304, 0.1513], ["O", 0.5433, 0.5058, 0.8298], ["O", 0.119, 0.0413, 0.1879], ["O", 0.234, 0.3284, 0.5904], ["Y", 0.1557, 0.3443, 0.9651], ["O", 0.4952, 0.3449, 0.6467], ["O", 0.9917, 0.5113, 0.5952], ["Al", 0.623, 0.6054, 0.9225], ["Al", 0.9923, 0.1679, 0.7368], ["Al", 0.4679, 0.0462, 0.7482], ["O", 0.0349, 0.7554, 0.6829], ["O", 0.6133, 0.7547, 0.8658], ["O", 0.1683, 0.4902, 0.3763], ["O", 0.0908, 0.4581, 0.8117], ["O", 0.7726, 0.768, 0.3937], ["O", 0.3525, 0.0665, 0.2786], ["Al", 0.9267, 0.7911, 0.3727], ["Al", 0.1098, 0.415, 0.656], ["Al", 0.262, 0.3637, 0.4331], ["Al", 0.7579, 0.0127, 0.8232], ["O", 0.845, 0.5685, 0.2418], ["O", 0.5766, 0.0559, 0.3897], ["O", 0.0864, 0.8322, 0.0476], ["Y", 0.8964, 0.4921, 0.8185], ["O", 0.3994, 0.8859, 0.4343], ["O", 0.3885, 0.9688, 0.8788], ["O", 0.479, 0.8119, 0.1792], ["O", 0.1764, 0.5892, 0.9869], ["O", 0.9443, 0.0461, 0.0351], ["O", 0.9662, 0.8892, 0.2571], ["O", 0.9486, 0.9073, 0.8297], ["Al", 0.4797, 0.6474, 0.1869], ["Al", 0.0828, 0.6458, 0.5664], ["Al", 0.1129, 0.8812, 0.1965], ["Al", 0.052, 0.6786, 0.03], ["O", 0.3928, 0.2595, 0.4504], ["O", 0.9353, 0.3505, 0.9568], ["O", 0.9491, 0.6714, 0.9092], ["O", 0.9909, 0.2944, 0.6475], ["O", 0.1028, 0.1857, 0.8459], ["O", 0.7143, 0.2729, 0.4139], ["O", 0.0785, 0.6319, 0.1829], ["Al", 0.5142, 0.9629, 0.5127], ["Al", 0.2472, 0.8719, 0.4884], ["O", 0.7507, 0.4184, 0.6899], ["O", 0.3278, 0.4218, 0.077], ["Al", 0.8983, 0.7635, 0.7785], ["Y", 0.5569, 0.4048, 0.4063], ["Al", 0.2175, 0.5289, 0.14], ["Al", 0.463, 0.1591, 0.3498], ["Y", 0.4115, 0.5314, 0.6733], ["Y", 0.5335, 0.8922, 0.9974], ["O", 0.8579, 0.1434, 0.824], ["O", 0.2179, 0.7157, 0.4813]]}, "structure_after_r2scan": {"lattice_angstrom": [[11.145, 0.19, 0.005], [0.19, 10.87, 0.083], [0.005, 0.083, 11.127]], "sites_fractional": [["Y", 0.8636, 0.3518, 0.5137], ["Al", 0.7007, 0.0774, 0.1051], ["Al", 0.8977, 0.1916, 0.9909], ["Al", 0.7282, 0.1265, 0.385], ["Al", 0.3761, 0.2356, 0.6132], ["O", 0.4631, 0.088, 0.5908], ["O", 0.7439, 0.2176, 0.0391], ["O", 0.61, 0.0996, 0.7952], ["Al", 0.7142, 0.5715, 0.615], ["Y", 0.4274, 0.2241, 0.0933], ["O", 0.6554, 0.8728, 0.5572], ["O", 0.1012, 0.409, 0.1537], ["Al", 0.4266, 0.4599, 0.9494], ["O", 0.9142, 0.9009, 0.4918], ["O", 0.7917, 0.6739, 0.7086], ["O", 0.3287, 0.6032, 0.2281], ["O", 0.1918, 0.9378, 0.8478], ["O", 0.5115, 0.2797, 0.2593], ["O", 0.9659, 0.3973, 0.3573], ["Al", 0.052, 0.9692, 0.951], ["O", 0.1635, 0.9988, 0.4426], ["Al", 0.6228, 0.7847, 0.7013], ["Al", 0.0957, 0.9023, 0.7151], ["Al", 0.3934, 0.8963, 0.2778], ["O", 0.7189, 0.9668, 0.9859], ["O", 0.9823, 0.1395, 0.3645], ["Y", 0.8078, 0.4022, 0.109], ["O", 0.7298, 0.5266, 0.4641], ["O", 0.1937, 0.5616, 0.6543], ["Al", 0.202, 0.0904, 0.3146], ["O", 0.2491, 0.8425, 0.2761], ["Al", 0.2595, 0.0854, 0.873], ["Al", 0.9499, 0.0655, 0.2122], ["O", 0.3158, 0.448, 0.8369], ["O", 0.797, 0.1005, 0.5299], ["O", 0.0308, 0.0404, 0.6421], ["O", 0.4995, 0.5933, 0.0308], ["Al", 0.0073, 0.034, 0.4834], ["O", 0.573, 0.6464, 0.6282], ["Al", 0.2752, 0.6064, 0.3797], ["O", 0.9853, 0.6676, 0.4137], ["Al", 0.0052, 0.5488, 0.3011], ["O", 0.7822, 0.0684, 0.2435], ["Al", 0.3326, 0.8482, 0.7738], ["Al", 0.7886, 0.9479, 0.5791], ["O", 0.48, 0.8807, 0.6934], ["O", 0.2419, 0.8848, 0.6423], ["O", 0.1902, 0.2517, 0.3285], ["O", 0.269, 0.1681, 0.0039], ["Al", 0.0452, 0.2958, 0.2646], ["Al", 0.2082, 0.5718, 0.823], ["O", 0.5895, 0.5659, 0.2699], ["O", 0.5154, 0.3205, 0.9584], ["O", 0.5454, 0.0556, 0.1141], ["O", 0.7421, 0.5118, 0.9541], ["O", 0.3175, 0.6932, 0.8031], ["Al", 0.733, 0.6141, 0.3236], ["Y", 0.6186, 0.3148, 0.795], ["O", 0.7769, 0.9052, 0.7369], ["O", 0.3764, 0.503, 0.457], ["O", 0.3404, 0.1574, 0.7562], ["O", 0.9493, 0.2323, 0.1558], ["O", 0.5347, 0.5073, 0.8241], ["O", 0.1215, 0.0417, 0.1919], ["O", 0.229, 0.3269, 0.5861], ["Y", 0.1494, 0.3353, 0.9716], ["O", 0.4907, 0.3446, 0.6437], ["O", 0.9843, 0.5108, 0.5979], ["Al", 0.6147, 0.6021, 0.9163], ["Al", 0.9886, 0.1552, 0.7464], ["Al", 0.4711, 0.045, 0.747], ["O", 0.0266, 0.7612, 0.67], ["O", 0.6132, 0.7557, 0.8652], ["O", 0.1665, 0.4948, 0.37], ["O", 0.0902, 0.4513, 0.8148], ["O", 0.7553, 0.7667, 0.3384], ["O", 0.3599, 0.0628, 0.2802], ["Al", 0.9002, 0.8015, 0.3677], ["Al", 0.1064, 0.4132, 0.6579], ["Al", 0.2573, 0.3635, 0.4299], ["Al", 0.7478, 0.0264, 0.8418], ["O", 0.8489, 0.5533, 0.2293], ["O", 0.583, 0.0562, 0.3963], ["O", 0.0958, 0.8411, 0.0459], ["Y", 0.8945, 0.493, 0.8147], ["O", 0.4102, 0.877, 0.4382], ["O", 0.4021, 0.9673, 0.8806], ["O", 0.4801, 0.8029, 0.1805], ["O", 0.1728, 0.5914, 0.9827], ["O", 0.9411, 0.041, 0.0434], ["O", 0.9717, 0.8935, 0.2607], ["O", 0.9755, 0.9081, 0.8314], ["Al", 0.4759, 0.6376, 0.1803], ["Al", 0.0727, 0.6458, 0.5594], ["Al", 0.1165, 0.8746, 0.1992], ["Al", 0.0505, 0.6889, 0.0254], ["O", 0.3904, 0.2591, 0.4486], ["O", 0.9331, 0.3471, 0.9555], ["O", 0.9458, 0.6748, 0.9059], ["O", 0.9937, 0.29, 0.6642], ["O", 0.0878, 0.1404, 0.8727], ["O", 0.7156, 0.2866, 0.395], ["O", 0.0782, 0.642, 0.1811], ["Al", 0.5224, 0.955, 0.5193], ["Al", 0.2544, 0.8663, 0.4848], ["O", 0.7515, 0.4252, 0.6844], ["O", 0.3219, 0.4178, 0.0717], ["Al", 0.9, 0.7758, 0.7789], ["Y", 0.5545, 0.408, 0.4034], ["Al", 0.2122, 0.529, 0.1365], ["Al", 0.466, 0.1578, 0.3505], ["Y", 0.4062, 0.5377, 0.6675], ["Y", 0.5405, 0.8879, 0.0059], ["O", 0.8517, 0.1466, 0.8306], ["O", 0.2074, 0.7149, 0.4753]]}, "run_times": ["r²SCAN and HSE06 on the channel's crystal in our DFT code (4 atoms): 11 s on 16 vCPUs (Intel Xeon).", "melt and quench of the insulator on the channel with PET-MAD, 10 runs (302 atoms): 783 to 1,766 s each on 16 vCPUs (AMD EPYC, Intel Xeon).", "r²SCAN relaxation of the stack in our DFT code, 10 runs (392 atoms): 323 to 1,390 s each on 16 vCPUs (AMD EPYC, Intel Xeon).", "melt, quench and vibrations of the glass with PET-MAD, on its energy's gradient, 6 runs (115 atoms): 5,129 to 5,191 s each on 4 vCPUs (AMD EPYC).", "r²SCAN relaxation of the glass in our DFT code, 6 runs (115 atoms): 86 to 581 s each on 16 vCPUs (AMD EPYC, Intel Xeon).", "levels of the glass in our DFT code, once with HSE06 and twice with dielectric-dependent PBE0, 6 runs (115 atoms): 126 to 533 s each on 16 vCPUs (AMD EPYC, Intel Xeon)."]}